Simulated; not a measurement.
{"formula": "Zr3Ti2Rh3", "space_group": "Immm", "property": "magnetic ordering temperature, exchange couplings and magnons", "method": {"name": "r²SCAN linear response, with a classical Monte Carlo", "program": "The DFT code and UppASD 6.0.2"}, "notes": ["The spins are turned slightly, with all the electrons free to relax, and the energy is mapped on E = −Σ J e·e over pairs of unit vectors, so a positive J favours parallel spins.", "The model leaves out anisotropy, which can hold a collinear order against a small gain.", "The Curie–Weiss temperature is much rougher than an ordering temperature, and can have the wrong sign where couplings compete.", "A coupling's neighbours are the number of such pairs that an atom of its first site has, on average.", "The remaining notes are on the crystal's structure and ground state.", "r²SCAN can give a metal moments that are too large, or that the real one lacks, and can choose the wrong order."], "caution": "Some of these results are doubtful; see the notes after them.", "values": {"curie_temperature_K": null, "mean_field_temperature_K": null, "curie_weiss_temperature_K": 111, "model_keeps_the_order": false, "magnon_bandwidth_meV": null, "mean_spins_with_what_they_induce_μB": {"Ti": 0.6}, "chief_couplings": [{"pair": "Ti–Ti", "distance_Å": 2.81, "neighbours": 4, "J_meV": 7.97}, {"pair": "Ti–Ti", "distance_Å": 3.37, "neighbours": 2, "J_meV": -5.28}, {"pair": "Ti–Ti", "distance_Å": 4.47, "neighbours": 2, "J_meV": 4.94}, {"pair": "Ti–Ti", "distance_Å": 5.59, "neighbours": 4, "J_meV": -0.73}, {"pair": "Ti–Ti", "distance_Å": 6.73, "neighbours": 2, "J_meV": -0.98}, {"pair": "Ti–Ti", "distance_Å": 6.91, "neighbours": 4, "J_meV": -0.59}, {"pair": "Ti–Ti", "distance_Å": 9.72, "neighbours": 8, "J_meV": 0.18}]}, "structure": {"cell": {"a": 3.367, "b": 4.466, "c": 18.617}, "sites": [["Zr", "2a", 0, 0, 0], ["Zr", "4j", 0.5, 0, 0.3753], ["Ti", "4i", 0, 0, 0.2419], ["Rh", "2c", 0.5, 0.5, 0], ["Rh", "4j", 0.5, 0, 0.1243]], "relaxed_in": "r²SCAN", "starting_structure": "a calculated one from the Alexandria database"}, "ground_state": {"method": "r²SCAN", "program": "dft", "energy_above_hull_meV_per_atom": 94, "magnetic_order": "ferromagnetic", "kind_of_order_is_decided_in_this_method": false}, "notes_on_the_results": {"notes": ["In this calculation it is a metal.", "All of one atom's couplings add up to: Ti +28.7 meV. The model fades them out between 12 and 24 Å, and each sum is of the faded ones, though the chief couplings are given whole.", "Cooled in UppASD, the model ends in a spiral or canted state, 3.3 meV per spin below this order. That gain is 18.7% of the cooled state's energy. In that state the Ti–Ti pairs at 2.81 Å that are parallel in this order have a mean cosine of +0.69, and the Ti–Ti pairs at 3.37 Å that are parallel in this order have a mean cosine of −0.06.", "In a classical Monte Carlo (UppASD) the cooled state orders at 74 K, against 136 K in mean field. Since that state isn't the collinear order that was calculated, neither of its temperatures is given as a value. Couplings from small turns may not hold so far from the calculated order, so they suggest only that turning some spins would lower it. In one direction its order has next to no stiffness, since its layers or chains are hardly coupled or since couplings cancel, and a lone layer or chain of such spins never quite orders. So the Monte Carlo's figure is only an estimate: the temperature at which the order spreads across the finite sample that was simulated, or across one of its layers. Whether and where the real crystal orders would depend on its anisotropy and on quantum fluctuations, which are left out.", "The response is on a k-mesh of 675 points, with a smearing of 0.1 eV.", "A metal's distant couplings converge slowly. In our test on 142 metals of up to 16 atoms, by the force theorem, a k-mesh 1.5 times as fine, with the couplings faded out by 36 Å, changed the mean-field temperature by a median 1%. It changed those stiffnesses and magnon speeds that we would give as values by a median 3%, and one in ten by over 14%, and it reversed the order's stability against small turns in 9 of the metals.", "The remaining notes are on the crystal's structure and ground state.", "The magnetic order is undecided, since the lowest states are too close to rank with confidence."]}, "run_times": {"this_property": ["r²SCAN single point (8 atoms, 120 k-points, spin-polarised, light settings): 15 s on 4 vCPUs (Intel Xeon).", "r²SCAN single point with exchange couplings (8 atoms, 675 k-points, spin-polarised): 13 min on 8 vCPUs (Intel Xeon).", "UppASD, classical Heisenberg Monte Carlo temperature scan with the model's ground state (2 spins and 844 couplings per cell, supercells of some thousands of spins): 24 min on 2 vCPUs (Intel Xeon).", "Together these used 2.6 vCPU-hours."]}}